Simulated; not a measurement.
{"film": "amorphous In–Zn oxide (In:Zn = 2:1)", "defect": "one added H", "method": "Plane-wave PAW DFT in VASP 6.6.1, with the potentials In_d, Ga_d_GW, Zn, O and H, at 450 eV, in a periodic amorphous cell of about 72 metal atoms, made self-consistent at the one k-point (¼, ¼, ¼). Each run begins with a rough one in PBEsol, which in a charged cell gives a BRMIX warning, as it starts from neutral atoms. Every run is a single point at a structure that r²SCAN relaxed in our DFT code, in a cell that a learned potential had quenched. A defect's structure is a minimum from a search about one site. It needn't be the lowest there, nor its charge the stable one. The cell has one defect for about 100 O, and a uniform background cancels any charge. Its O are matched to the perfect film's by the least movement, which also names any vacant site, and a distance from the defect is from the nearest of that site and its H. The O K edge is the absorption of X-rays by one O's 1s electron, in the dipole approximation, as the mean of three polarisations. The cell is made self-consistent, without spin, with a whole 1s electron or half of one taken from that O and from the cell, in the meta-GGA r²SCAN or LAK. With that density held, the empty levels are found at four special k-points. A line's energy is its level, plus the cost in total energy of the whole hole in the same functional, plus one constant for each method, which puts crystalline ZnO's highest peak at 537.6 eV, the median of seven published spectra, which span 1.1 eV. Lines are Gaussians, 1 eV wide at half height, and there are no vibrations or excitations of a second electron. Everything is for 528 to 548 eV. The edge is where the cross-section first reaches 0.25 Mb, the mean energy is weighted by it, and a peak is a maximum that stands out by 3% of the highest. An initial-state shift is the depth of r²SCAN's 1s level with no hole, less the mean in the perfect cell. For that, the levels of the half of the atoms that lie furthest from the defect are aligned with the perfect cell's. The O is the hydroxyl's, or at a vacancy the one within 4 Å whose level the vacancy changes most, up or down. It's compared with the O at the same site of the perfect film. A film's spectrum would be the mean over all its O. The initial-state shifts aren't corrected for the charged defect's periodic images or background. In, Ga and Zn count as bonded to O within 2.65, 2.35 and 2.5 Å, and to H within 2.45, 2.2 and 2.25, and H to O within 1.3.", "film's_making": "The film is modelled by 8 cubic, periodic and stoichiometric cells of 168 atoms, with no surface and no hydrogen of their own. A learned potential cooled each from a melt, at 30 K/ps from 1,900 to 700 K, at no pressure. Most compositions were cooled more slowly, but those like this one then tend to crystallise. r²SCAN relaxed the cells to zero pressure, though a cube keeps a shear stress of about 1 GPa, and aged them: it put a vacancy (neutral, and +2) or a proton at each O, or a hydride beside each metal atom, relaxed, undid that and relaxed again, and kept any form that was over 0.04 eV lower with no O–O or metal–metal bond. A wider search can still find lower ones. A sputtered or ALD film isn't made so, and its structure may differ.", "known_errors": "At three sites in r²SCAN with a whole hole, a 3×3×3 mesh in place of the four k-points changed the cross-section by 1% on average, and moved the edge and peaks by at most 0.1 eV, though a faint peak can come or go. No larger cell was tried, and no second code has repeated a spectrum.", "lab_check": "Six measured peaks of crystalline β-Ga₂O₃, In₂O₃ and Mg(OH)₂ were compared with our nearest ones. On the scale that we had fixed beforehand, from the highest peaks of ZnO and MgO, r²SCAN's with a whole hole were 1.0 eV off on average, or 30% of the peaks' spacing, which misses our bar of 15%. That matched different peaks of MgO, so after seeing the spectra we set the scale here on ZnO alone. On it the miss is 0.5 eV (15%) with a whole hole in either functional, which is no fresh test. Half a hole does as well on the oxides, but gives no separate first peak in the hydroxide. The heights weren't checked, and we found no measured spectrum of a film like these or of a defect.", "series": "O K edges: added H atoms in amorphous In–Zn oxide (In:Zn = 2:1)", "cell": {"name": "cell 1, site 127", "atoms_with_no_defect": "In48 Zn24 O96", "side_Å": 13.05, "film's_density_g/cm³": 6.48}, "charge": "+1", "hydrogen_is": "a hydroxyl", "atoms_within_4_Å_of_the_defect_or_described_below,_by_their_numbers_in_this_cell,_xyz_in_Å": "H 168: 0.00 0.00 0.00; O 143: 0.25 -0.56 0.76; O 166: -0.68 1.75 -0.88; O 84: 2.10 0.52 -1.05; In 44: -1.42 -0.16 2.15; In 47: 2.39 -0.32 0.97; Zn 68: -0.33 -2.60 0.43; O 83: 0.01 -2.22 -1.61; Zn 49: 1.30 -0.88 -2.27; O 120: -2.81 0.36 0.56; Zn 55: -2.02 2.16 0.40; In 45: 1.17 2.63 -0.98; O 158: -1.02 1.92 2.20; O 127: -1.49 -2.28 2.08; O 157: 0.37 0.36 -3.42; O 88: 2.32 1.90 1.89; Zn 62: -3.37 -0.44 -1.02; In 0: -1.17 1.78 -2.89; Zn 69: 0.68 2.91 2.32; O 128: 2.21 -0.78 3.08; Zn 71: -1.77 -2.78 -2.08; O 130: -2.79 0.54 -2.74", "about_this_form": ["The film doesn't go back once this defect is undone, so its changes include a lasting rearrangement."], "O": "atom 143", "is": "a hydroxyl's O", "neighbours_(and_how_many_O_each_metal_has)": "Zn at 2.14 Å (5 O), In at 2.17 Å (6 O), In at 2.22 Å (6 O); H at 0.980 Å", "from_the_defect_Å": 0.98, "in_the_perfect_film": "Zn at 2.05 Å (5 O), In at 2.09 Å (6 O), Zn at 2.10 Å (5 O), In at 2.13 Å (6 O)", "moved_from_there_Å": 0.16, "initial-state_shift_in_r²SCAN_eV": 1.1, "of_which_the_change_from_the_perfect_film_eV": 1.25, "absorption_in_the_perfect_film": {"cross-section_in_Mb_at_every_0.5_eV_from_528_eV": {"r²SCAN, whole hole": "0.00 0.00 0.00 0.00 0.01 0.04 0.09 0.19 0.35 0.56 0.84 1.03 0.87 0.63 0.68 0.80 0.80 0.77 0.69 0.62 0.61 0.62 0.63 0.68 0.69 0.64 0.61 0.62 0.61 0.51 0.38 0.31 0.29 0.27 0.25 0.26 0.26 0.27 0.29 0.31 0.34", "r²SCAN, half a hole": "0.00 0.00 0.00 0.01 0.03 0.07 0.14 0.23 0.34 0.51 0.85 1.14 0.94 0.68 0.73 0.81 0.86 0.88 0.84 0.77 0.73 0.73 0.78 0.84 0.82 0.76 0.77 0.85 0.83 0.64 0.48 0.41 0.37 0.32 0.31 0.31 0.30 0.31 0.32 0.35 0.37", "LAK, whole hole": "0.00 0.00 0.00 0.00 0.01 0.04 0.10 0.22 0.38 0.59 0.85 0.99 0.80 0.62 0.71 0.80 0.78 0.74 0.63 0.58 0.59 0.60 0.62 0.65 0.65 0.60 0.57 0.58 0.58 0.49 0.38 0.31 0.29 0.26 0.25 0.26 0.26 0.26 0.29 0.32 0.34"}, "peaks_in_eV_(and_Mb)": {"r²SCAN, whole hole": "533.5 (1.04), 535.6 (0.81), 539.8 (0.70)", "r²SCAN, half a hole": "533.5 (1.15), 536.4 (0.88), 539.6 (0.84), 541.7 (0.86)", "LAK, whole hole": "533.4 (0.99), 535.5 (0.80), 539.8 (0.66)"}, "edge_eV": {"r²SCAN, whole hole": 531.7, "r²SCAN, half a hole": 531.59, "LAK, whole hole": 531.62}, "mean_energy_eV": {"r²SCAN, whole hole": 538.35, "r²SCAN, half a hole": 538.56, "LAK, whole hole": 538.31}}, "absorption_with_the_defect": {"cross-section_in_Mb_at_every_0.5_eV_from_528_eV": {"r²SCAN, whole hole": "0.00 0.00 0.00 0.00 0.00 0.00 0.00 0.00 0.01 0.04 0.10 0.21 0.36 0.55 0.78 1.06 1.34 1.43 1.38 1.18 0.92 0.76 0.66 0.64 0.63 0.66 0.76 0.81 0.70 0.54 0.44 0.42 0.40 0.35 0.33 0.33 0.31 0.29 0.27 0.26 0.25", "r²SCAN, half a hole": "0.00 0.00 0.00 0.00 0.00 0.00 0.00 0.01 0.03 0.06 0.13 0.23 0.32 0.46 0.66 0.85 0.89 0.87 0.95 1.07 1.17 1.13 1.00 0.92 0.84 0.89 1.04 1.09 0.97 0.79 0.68 0.61 0.50 0.45 0.43 0.42 0.38 0.35 0.33 0.30 0.28", "LAK, whole hole": "0.00 0.00 0.00 0.00 0.00 0.00 0.00 0.00 0.01 0.04 0.09 0.19 0.34 0.54 0.79 1.10 1.44 1.51 1.36 1.13 0.86 0.72 0.62 0.60 0.60 0.62 0.71 0.78 0.70 0.54 0.43 0.40 0.40 0.36 0.33 0.32 0.31 0.29 0.27 0.26 0.25"}, "peaks_in_eV_(and_Mb)": {"r²SCAN, whole hole": "536.4 (1.43), 541.4 (0.82)", "r²SCAN, half a hole": "538.1 (1.18), 541.4 (1.10)", "LAK, whole hole": "536.3 (1.53), 541.5 (0.78)"}, "edge_eV": {"r²SCAN, whole hole": 533.65, "r²SCAN, half a hole": 533.63, "LAK, whole hole": 533.72}, "mean_energy_eV": {"r²SCAN, whole hole": 539.24, "r²SCAN, half a hole": 539.89, "LAK, whole hole": 539.21}}, "change_from_the_perfect_film_eV": {"edge": {"r²SCAN, whole hole": 1.96, "r²SCAN, half a hole": 2.04, "LAK, whole hole": 2.1}, "mean energy": {"r²SCAN, whole hole": 0.89, "r²SCAN, half a hole": 1.33, "LAK, whole hole": 0.9}}, "run_times": ["r²SCAN ground state, with core levels and field gradients, in VASP, 2 runs (168 to 169 atoms): 677 to 690 s each on 16 vCPUs (AMD EPYC).", "r²SCAN single point with a core hole, and its absorption at that density, in VASP, 2 runs (168 to 169 atoms): 1,756 to 2,058 s each on 16 vCPUs (AMD EPYC).", "r²SCAN single point with half a core hole, and its absorption at that density, in VASP, 2 runs (168 to 169 atoms): 1,804 to 3,782 s each on 16 vCPUs (AMD EPYC).", "LAK single point with a core hole, and its absorption at that density, in VASP, 2 runs (168 to 169 atoms): 1,852 to 2,505 s each on 16 vCPUs (AMD EPYC, Intel Xeon).", "LAK ground state, with core levels and field gradients, in VASP, 2 runs (168 to 169 atoms): 740 to 855 s each on 16 vCPUs (Intel Xeon)."]}